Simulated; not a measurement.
{"what": "One Xe atom of 4 eV hits bare Pt(111), at 45° from the normal, as an ion from a plasma would", "aimed_at": "point 5 of an evenly scattered sequence, travelling at 269° from the x axis", "series": "Other records change one of the energy, the projectile, the angle, the aim and the surface.", "method": "Born–Oppenheimer dynamics on r²SCAN forces from plane-wave PAW DFT in VASP, at a cutoff of 400 eV, with the PAW files Pt and Xe_GW, the Γ point, Gaussian smearing of 0.2 eV and no dipole correction. Our script moved the atoms by velocity Verlet, with a varying time step. The slab was relaxed in r²SCAN, to forces of 0.02 eV/Å, and starts at rest, with no thermal or zero-point motion. The Xe arrives as a neutral atom with 4 eV far from the surface, and stands for an ion that has been neutralised on its way in. The atoms at the slab's back are on weak springs, with friction and a mass of at least 16 daltons, so that they take up the shock as a deep solid would. Atoms over 5.5 Å to the side of the first contact have a weaker friction, which takes up what would have spread sideways, unless the projectile has touched them or they're off their sites. Spin-polarised states are tried as atoms come loose, but only for H and for those with two or more unpaired electrons when free, and not always for fast ones, which can be taken out from 1 Å beyond a bond's length. If a trial's state is lower, and the atom or group that gains the moment is loose, that gets the difference back as motion, having been pulled back by too high a state. Otherwise the difference is lost. Whatever comes clear of the slab is taken out of the cell, and its energy is corrected for the rest of its way by calculating it and the slab apart. The run ends 60 fs after the last atom had 1 eV or was on its way out, or at a limit of time or steps. It goes on for up to 510 fs after the hardest collision while a halogen, or a projectile heavier than He, is driven in and most of the energy is potential, since it may then rebound. If a bond has changed, an atom other than H is over 2 Å from its place, or the slab has gained or lost an atom, it's then relaxed with its back held, which is a sudden quench.", "surface": "The slab was cut from the bulk crystal, with 5 atomic layers. The lowest 2 are held at the bulk's places. For this impact it was repeated sideways, to 2.33 times the area. The cell is Pt₁₄₀, over 187 Å², and 9.0 Å thick. Here only 28 atoms count as its back, and the rest are free.", "known_errors": "This is one trajectory, and no yield or mean. The first collision changes smoothly with the aim and the energy, but what leaves and what damage stays can change wholly with a shift of a few tenths of an Å, as a real surface's vibrations would bring. The surface is undamaged, where one under a plasma is soon disordered. The electrons stay in their ground state, so an ion's neutralisation energy and any heating of the electrons are left out. The usual cells' sizes and frictions were tested with the learned potential NEP89 and a ZBL repulsion, on 780 impacts of Ar at 25 to 75 eV on 13 surfaces, against cells of about 800 to 1,500 atoms, which for the amorphous ones were wider but no deeper. The projectile's fate was the same in 97%, and the energy that it kept differed by a mean 0.4% of the impact's. Where either cell lost an atom off its top, both lost as many in about 70%. The counts of broken bonds differed by 28% of their mean. In r²SCAN this method passed our check against measured scattering and trapping of noble gases on Pt and W, which doesn't test damage or sputtering. For Xe of 4 to 14 eV on Pt(111), the 89 of 96 trajectories that left at the measured angles lost a mean 47% of their energy, against 53% measured at 800 K (Rettner, Barker and Bethune, Phys. Rev. Lett. 67, 2183 (1991), read off a later replot). Their mean error was 11% of the loss, and 34% of its larger changes, of which 94% had the right sign. That met the mark that we had set beforehand. Of He atoms of 8, 15 and 25 eV on W(100), in a narrower cell of 64 atoms with the c(2×2) reconstruction, 0 of 32, 4 of 32, 9 of 32 weren't reflected, which a thin slab and a short run overstate, against 1%, 6%, 20% measured (van Gorkum and Kornelsen, Radiat. Eff. 52, 25 (1980)). That met the mark that we had set beforehand.", "depths": "Depths count down from the host's top, which is the highest atom of its own elements in the slab at rest, outside any loose molecule, and are negative above that. Bonds are judged by distance.", "first_atoms_near_the_line_of_flight_in_r²SCAN": [{"atom": "Pt", "depth_Å": 0.0, "off_the_line_by_Å": 1.53, "bonded_to": "9 Pt", "its_shortest_bond_Å": 2.77, "Bader_charge_e": -0.05}, {"atom": "Pt", "depth_Å": 0.0, "off_the_line_by_Å": 1.54, "bonded_to": "9 Pt", "its_shortest_bond_Å": 2.77, "Bader_charge_e": -0.05}, {"atom": "Pt", "depth_Å": 0.0, "off_the_line_by_Å": 1.14, "bonded_to": "9 Pt", "its_shortest_bond_Å": 2.77, "Bader_charge_e": -0.05}, {"atom": "Pt", "depth_Å": 2.33, "off_the_line_by_Å": 1.93, "bonded_to": "12 Pt", "its_shortest_bond_Å": 2.77, "Bader_charge_e": 0.04}], "outcome_in_r²SCAN": "The Xe is reflected, and keeps 2.44 eV (61.0% of its energy). Nothing else leaves within 502 fs. No bond is left broken or new.", "the_trajectory_in_r²SCAN": {"fs": 502, "steps": 89, "the_projectile's_greatest_depth_Å": -2.04, "its_closest_approaches_Å": {"Pt": 2.32}, "what_came_clear": [{"what": "Xe", "through": "the top", "clear_after_fs": 442, "kinetic_energy_far_away_eV": 2.44, "degrees_from_the_normal": 58, "turned_by_degrees": 78, "cost_of_the_rest_of_its_way_when_taken_out_eV": 0.03}], "greatest_kinetic_energy_of_one_of_the_slab's_atoms_eV": {"Pt": {"in_the_trajectory": 0.58, "from_a_head-on_collision_of_two_free_atoms": 3.85}}, "where_the_energy_is_at_the_end_eV": {"the_motion_of_all_that_left": 2.44, "the_motion_of_all_that_stayed": 0.46, "potential_energy": 0.59, "taken_up_by_friction": 0.51, "lost_by_the_total's_error": 0.0}, "some_steps": {"columns": ["fs", "the projectile's depth, Å", "its kinetic energy, eV", "its nearest atom, Å", "the slab's kinetic energy, eV", "the potential energy, eV"], "rows": [[1.3, -4.39, 4.06, "Pt 4.47", 0.0, -0.06], [27.2, -3.93, 4.09, "Pt 4.07", 0.0, -0.09], [53.7, -3.47, 4.11, "Pt 3.72", 0.0, -0.11], [80.2, -3.0, 4.03, "Pt 3.37", 0.0, -0.04], [107.2, -2.55, 3.7, "Pt 2.81", 0.01, 0.29], [136.3, -2.16, 2.66, "Pt 2.38", 0.12, 1.22], [148.3, -2.07, 2.12, "Pt 2.32", 0.32, 1.57], [172.3, -2.06, 2.04, "Pt 2.50", 0.77, 1.18], [244.3, -2.61, 2.49, "Pt 3.05", 0.54, 0.94], [316.3, -3.38, 2.56, "Pt 3.87", 0.62, 0.72], [352.3, -3.78, 2.54, "Pt 4.02", 0.76, 0.55], [424.3, -4.54, 2.48, "Pt 4.63", 0.62, 0.56], [466.3, null, null, null, 0.44, 0.68]]}}, "the_hardest_collision": {"about": "The step with the greatest force on the projectile, before anything had left. Its potential energy counts from the slab at rest and the projectile far away, and is a single point in each method on r²SCAN's structures. ", "fs": 148.3, "depth_Å": -2.07, "nearest_atom": "Pt", "distance_Å": 2.32, "r²SCAN_force_eV_per_Å": 6.0, "the_projectile's_kinetic_energy_eV": 2.12, "potential_energy_eV": {"r²SCAN": 1.57, "r²SCAN+rVV10": 1.25, "PBEsol": 1.12, "RPBE": 2.3}, "the_methods'_spread": "1.18 eV, which is 29% of the impact's energy"}, "starting_structure": {"about": "36 atoms at and beneath the first contact, relaxed in r²SCAN. All places are in Cartesian Å, with x and y from the aim, and z from the host's top. The line of flight crosses x = y = 0 at z = 2.00.", "cell": [[14.422, 2.776, 0.0], [-9.615, 11.102, 0.0], [0.0, 0.0, 23.0]], "atoms": ["Pt -1.55 1.16 0.00", "Pt -1.55 -1.62 0.00", "Pt 3.26 1.16 0.00", "Pt 0.85 -3.00 0.00", "Pt -3.95 -0.23 0.00", "Pt -3.95 2.55 0.00", "Pt 3.26 3.93 0.00", "Pt 0.85 5.32 0.00", "Pt 5.66 -0.23 0.00", "Pt 5.66 2.55 0.00", "Pt 0.85 -0.23 0.00", "Pt 0.85 2.55 0.00", "Pt -1.55 3.93 0.00", "Pt 3.26 -1.62 0.00", "Pt -1.55 -4.39 0.00", "Pt -3.95 -3.01 0.00", "Pt 0.05 1.16 -2.33", "Pt 0.06 -1.61 -2.33", "Pt -2.35 -0.23 -2.33", "Pt 2.46 -0.23 -2.33", "Pt -2.35 2.55 -2.33", "Pt 2.46 2.55 -2.33", "Pt 0.06 3.94 -2.33", "Pt -2.35 -3.00 -2.33", "Pt 2.46 -3.00 -2.33", "Pt -4.75 1.16 -2.33", "Pt 4.86 1.16 -2.33", "Pt -2.35 5.32 -2.33", "Pt 2.46 5.33 -2.33", "Pt 0.05 -4.39 -2.33", "Pt -0.75 -0.22 -4.62", "Pt 1.66 1.16 -4.62", "Pt -0.75 2.55 -4.62", "Pt 1.66 -1.61 -4.62", "Pt -3.15 1.16 -4.62", "Pt 1.66 3.94 -4.62"]}, "run_times": ["r²SCAN relaxation in VASP (140 atoms): 4,048 s on 32 vCPUs (AMD EPYC).", "single points of a free atom or molecule in VASP, in several spin states (r²SCAN) (1 atoms): 139 s on 16 vCPUs (AMD EPYC).", "a leg of a r²SCAN trajectory in VASP (141 atoms): 9,899 s on 32 vCPUs (AMD EPYC).", "single points in VASP (r²SCAN, r²SCAN+rVV10, PBEsol, RPBE), 2 runs (140 to 141 atoms): 1,139 to 1,234 s each on 32 vCPUs (AMD EPYC, Intel Xeon).", "single points of a free atom or molecule in VASP, in several spin states (r²SCAN, r²SCAN+rVV10, PBEsol, RPBE) (1 atoms): 111 s on 16 vCPUs (AMD EPYC).", "r²SCAN single point in VASP, with Bader's charges by critic2 (140 atoms): 1,088 s on 32 vCPUs (Intel Xeon)."]}